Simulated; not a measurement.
{"film": "amorphous In–Zn oxide (In:Zn = 2:1)", "defect": "an oxygen vacancy", "method": "Plane-wave PAW DFT in VASP 6.6.1, with the potentials In_d, Ga_d_GW, Zn, O and H, at 450 eV, in a periodic amorphous cell of about 72 metal atoms, made self-consistent at the one k-point (¼, ¼, ¼). Each run begins with a rough one in PBEsol, which in a charged cell gives a BRMIX warning, as it starts from neutral atoms. Every run is a single point at a structure that r²SCAN relaxed in our DFT code, in a cell that a learned potential had quenched. A defect's structure is a minimum from a search about one site. It needn't be the lowest there, nor its charge the stable one. The cell has one defect for about 100 O, and a uniform background cancels any charge. Its O are matched to the perfect film's by the least movement, which also names any vacant site, and a distance from the defect is from the nearest of that site and its H. The O K edge is the absorption of X-rays by one O's 1s electron, in the dipole approximation, as the mean of three polarisations. The cell is made self-consistent, without spin, with a whole 1s electron or half of one taken from that O and from the cell, in the meta-GGA r²SCAN or LAK. With that density held, the empty levels are found at four special k-points. A line's energy is its level, plus the cost in total energy of the whole hole in the same functional, plus one constant for each method, which puts crystalline ZnO's highest peak at 537.6 eV, the median of seven published spectra, which span 1.1 eV. Lines are Gaussians, 1 eV wide at half height, and there are no vibrations or excitations of a second electron. Everything is for 528 to 548 eV. The edge is where the cross-section first reaches 0.25 Mb, the mean energy is weighted by it, and a peak is a maximum that stands out by 3% of the highest. An initial-state shift is the depth of r²SCAN's 1s level with no hole, less the mean in the perfect cell. For that, the levels of the half of the atoms that lie furthest from the defect are aligned with the perfect cell's. The O is the hydroxyl's, or at a vacancy the one within 4 Å whose level the vacancy changes most, up or down. It's compared with the O at the same site of the perfect film. A film's spectrum would be the mean over all its O. The initial-state shifts aren't corrected for the charged defect's periodic images or background. In, Ga and Zn count as bonded to O within 2.65, 2.35 and 2.5 Å, and to H within 2.45, 2.2 and 2.25, and H to O within 1.3.", "film's_making": "The film is modelled by 8 cubic, periodic and stoichiometric cells of 168 atoms, with no surface and no hydrogen of their own. A learned potential cooled each from a melt, at 30 K/ps from 1,900 to 700 K, at no pressure. Most compositions were cooled more slowly, but those like this one then tend to crystallise. r²SCAN relaxed the cells to zero pressure, though a cube keeps a shear stress of about 1 GPa, and aged them: it put a vacancy (neutral, and +2) or a proton at each O, or a hydride beside each metal atom, relaxed, undid that and relaxed again, and kept any form that was over 0.04 eV lower with no O–O or metal–metal bond. A wider search can still find lower ones. A sputtered or ALD film isn't made so, and its structure may differ.", "known_errors": "At three sites in r²SCAN with a whole hole, a 3×3×3 mesh in place of the four k-points changed the cross-section by 1% on average, and moved the edge and peaks by at most 0.1 eV, though a faint peak can come or go. No larger cell was tried, and no second code has repeated a spectrum.", "lab_check": "Six measured peaks of crystalline β-Ga₂O₃, In₂O₃ and Mg(OH)₂ were compared with our nearest ones. On the scale that we had fixed beforehand, from the highest peaks of ZnO and MgO, r²SCAN's with a whole hole were 1.0 eV off on average, or 30% of the peaks' spacing, which misses our bar of 15%. That matched different peaks of MgO, so after seeing the spectra we set the scale here on ZnO alone. On it the miss is 0.5 eV (15%) with a whole hole in either functional, which is no fresh test. Half a hole does as well on the oxides, but gives no separate first peak in the hydroxide. The heights weren't checked, and we found no measured spectrum of a film like these or of a defect.", "series": "O K edges: oxygen vacancies in amorphous In–Zn oxide (In:Zn = 2:1)", "cell": {"name": "cell 7, site 78", "atoms_with_no_defect": "In48 Zn24 O96", "side_Å": 13.01, "film's_density_g/cm³": 6.48}, "charge": "+2", "metals_about_the_vacant_site_in_the_perfect_film": "In3Zn", "atoms_within_4_Å_of_the_defect_or_described_below,_by_their_numbers_in_this_cell,_xyz_in_Å": "the vacant site: 0.00 0.00 0.00; In 7: -1.67 -0.76 -1.32; O 117: 0.23 -1.03 -2.07; Zn 60: 0.42 -0.68 2.24; O 135: -0.88 0.77 2.31; In 5: 2.13 -1.46 -0.90; O 105: 0.92 2.56 0.53; In 32: 1.21 2.04 -1.44; O 128: 1.90 -1.62 1.22; O 150: 2.56 0.53 -1.06; O 98: -2.89 -0.90 0.31; In 29: -0.94 2.61 1.26; O 94: -0.93 -2.11 2.54; O 153: -2.37 1.04 -2.29; O 109: -1.49 -3.03 -0.94; Zn 65: -1.34 -3.30 1.01; O 77: -2.89 2.38 0.63; O 147: -1.10 3.36 -1.65; O 142: 0.79 1.77 -3.41; In 31: -3.54 0.61 1.61; O 103: 1.99 -0.05 3.42", "about_this_form": ["The film doesn't go back once this defect is undone, so its changes include a lasting rearrangement."], "O": "atom 142", "is": "the most changed O within 4 Å", "neighbours_(and_how_many_O_each_metal_has)": "Zn at 2.01 Å (4 O), In at 2.03 Å (4 O), In at 2.17 Å (6 O), In at 2.23 Å (6 O)", "from_the_defect_Å": 3.92, "in_the_perfect_film": "In at 2.02 Å (5 O), In at 2.10 Å (6 O), In at 2.13 Å (6 O)", "moved_from_there_Å": 0.54, "initial-state_shift_in_r²SCAN_eV": 0.63, "of_which_the_change_from_the_perfect_film_eV": 1.15, "absorption_in_the_perfect_film": {"cross-section_in_Mb_at_every_0.5_eV_from_528_eV": {"r²SCAN, whole hole": "0.00 0.00 0.00 0.01 0.02 0.07 0.16 0.28 0.48 0.76 0.95 0.91 0.68 0.52 0.48 0.57 0.66 0.70 0.78 0.88 0.79 0.68 0.65 0.60 0.59 0.58 0.46 0.37 0.34 0.35 0.38 0.38 0.35 0.31 0.28 0.28 0.29 0.29 0.31 0.33 0.34", "r²SCAN, half a hole": "0.00 0.00 0.01 0.02 0.06 0.11 0.18 0.29 0.46 0.73 1.01 1.00 0.77 0.60 0.60 0.64 0.67 0.73 0.86 0.92 0.91 0.92 0.88 0.83 0.83 0.73 0.57 0.47 0.43 0.46 0.48 0.44 0.39 0.36 0.35 0.33 0.32 0.33 0.35 0.36 0.40", "LAK, whole hole": "0.00 0.00 0.00 0.01 0.03 0.08 0.17 0.29 0.47 0.73 0.91 0.88 0.68 0.54 0.49 0.56 0.66 0.69 0.77 0.85 0.77 0.65 0.61 0.56 0.55 0.54 0.45 0.37 0.35 0.35 0.37 0.37 0.33 0.30 0.28 0.28 0.28 0.29 0.31 0.33 0.35"}, "peaks_in_eV_(and_Mb)": {"r²SCAN, whole hole": "533.1 (0.97), 537.5 (0.88), 543.3 (0.39)", "r²SCAN, half a hole": "533.2 (1.05), 538.5 (0.92), 542.9 (0.48)", "LAK, whole hole": "533.2 (0.93), 537.5 (0.85)"}, "edge_eV": {"r²SCAN, whole hole": 531.39, "r²SCAN, half a hole": 531.35, "LAK, whole hole": 531.36}, "mean_energy_eV": {"r²SCAN, whole hole": 538.24, "r²SCAN, half a hole": 538.4, "LAK, whole hole": 538.23}}, "absorption_with_the_defect": {"cross-section_in_Mb_at_every_0.5_eV_from_528_eV": {"r²SCAN, whole hole": "0.00 0.00 0.00 0.00 0.01 0.04 0.12 0.23 0.35 0.45 0.59 0.70 0.80 0.96 0.96 0.81 0.71 0.74 0.82 0.83 0.78 0.69 0.59 0.58 0.59 0.61 0.64 0.60 0.47 0.36 0.32 0.29 0.29 0.28 0.26 0.24 0.24 0.25 0.27 0.30 0.33", "r²SCAN, half a hole": "0.00 0.00 0.00 0.00 0.02 0.07 0.16 0.26 0.35 0.49 0.64 0.71 0.82 0.94 0.93 0.83 0.83 0.90 0.96 1.01 0.95 0.80 0.76 0.79 0.78 0.82 0.85 0.74 0.58 0.47 0.41 0.39 0.36 0.32 0.29 0.28 0.28 0.30 0.32 0.34 0.36", "LAK, whole hole": "0.00 0.00 0.00 0.00 0.01 0.06 0.14 0.24 0.34 0.44 0.56 0.67 0.79 0.96 0.94 0.79 0.70 0.74 0.80 0.80 0.74 0.64 0.56 0.56 0.57 0.57 0.60 0.57 0.45 0.35 0.31 0.29 0.29 0.28 0.26 0.25 0.24 0.24 0.27 0.29 0.32"}, "peaks_in_eV_(and_Mb)": {"r²SCAN, whole hole": "534.7 (0.99), 537.3 (0.84), 541.1 (0.65)", "r²SCAN, half a hole": "534.7 (0.95), 537.5 (1.01), 540.9 (0.86)", "LAK, whole hole": "534.7 (0.98), 537.3 (0.81), 541.1 (0.60)"}, "edge_eV": {"r²SCAN, whole hole": 531.58, "r²SCAN, half a hole": 531.43, "LAK, whole hole": 531.53}, "mean_energy_eV": {"r²SCAN, whole hole": 538.27, "r²SCAN, half a hole": 538.49, "LAK, whole hole": 538.25}}, "change_from_the_perfect_film_eV": {"edge": {"r²SCAN, whole hole": 0.2, "r²SCAN, half a hole": 0.08, "LAK, whole hole": 0.17}, "mean energy": {"r²SCAN, whole hole": 0.03, "r²SCAN, half a hole": 0.08, "LAK, whole hole": 0.02}}, "run_times": ["r²SCAN ground state, with core levels and field gradients, in VASP, 2 runs (167 to 168 atoms): 639 to 757 s each on 16 vCPUs (AMD EPYC).", "r²SCAN single point with a core hole, and its absorption at that density, in VASP, 2 runs (167 to 168 atoms): 1,526 to 2,324 s each on 16 vCPUs (AMD EPYC, Intel Xeon).", "r²SCAN single point with half a core hole, and its absorption at that density, in VASP, 2 runs (167 to 168 atoms): 1,155 to 2,696 s each on 16 vCPUs (AMD EPYC).", "LAK single point with a core hole, and its absorption at that density, in VASP, 2 runs (167 to 168 atoms): 1,434 to 2,030 s each on 16 vCPUs (AMD EPYC, Intel Xeon).", "LAK ground state, with core levels and field gradients, in VASP, 2 runs (167 to 168 atoms): 684 to 770 s each on 16 vCPUs (AMD EPYC, Intel Xeon)."]}